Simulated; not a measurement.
{"formula": "Ba12Ga3O4", "space_group": "Im-3", "property": "electron–phonon coupling and superconductivity", "method": {"name": "An attempt at harmonic phonons and their coupling to the electrons by linear response in r²SCAN, without spin–orbit coupling", "program": "dft", "known_error": "In our tests, several metals that have been made had an imaginary phonon in PBEsol, and of the 48 that didn't, three had one in r²SCAN."}, "notes": ["The second relaxation and the linear response have no dispersion forces."], "values": {"electron_phonon_coupling_lambda": null, "superconducting_temperature_K": null}, "structure": {"cell": {"a": 10.826}, "sites": [["Ba", "24g", 0, 0.2271, 0.2819], ["Ga", "6b", 0, 0.5, 0.5], ["O", "8c", 0.25, 0.25, 0.25]], "relaxed_in": "r²SCAN+rVV10", "starting_structure": "a calculated one from the Alexandria database"}, "ground_state": {"method": "r²SCAN+rVV10", "program": "dft", "energy_above_hull_meV_per_atom": 23, "magnetic_order": "none"}, "notes_on_the_results": {"notes": ["No value is given. In r²SCAN it has an imaginary harmonic phonon, of 1.8i meV at q = (1, 0, 0) in the reciprocal axes of the cell that is given, which is small enough to be an error of the meshes or the functional. Over the three modes of that frequency, Ba has 92% of the atoms' mean square displacement. Of the mean square motion between Ba and its nearest neighbours (O), 2% is along the bonds and the rest across them. No larger mesh was tried, by our limits on a calculation's memory and time. For the linear response, the crystal was first relaxed again in r²SCAN, where its volume is 1.9% larger."]}, "run_times": {"this_property": ["r²SCAN single point (19 atoms, 3×3×3 k-mesh): 7 s on 4 vCPUs (Intel Xeon 6975P-C).", "r²SCAN single point (19 atoms, 6×6×6 k-mesh): 7 s on 16 vCPUs (AMD EPYC 9R45).", "r²SCAN relaxation (19 atoms, 4×4×4 k-mesh, 4 steps): 18 s on 4 vCPUs (Intel Xeon 6975P-C).", "r²SCAN DFPT electron–phonon coupling with its ground state, Boltzmann resistivity and Eliashberg equations, completed despite an imaginary phonon (19 atoms, 4×4×4 k-mesh, 2×2×2 q-mesh, 10×10×10 fine k- and q-mesh): 35 min on 60 vCPUs (Intel Xeon).", "Together these used 35 vCPU-hours."]}}